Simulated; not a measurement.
{"formula": "C13H13NO", "space_group": "P-1", "property": "effective masses", "method": {"name": "r²SCAN+rVV10 without spin–orbit coupling or phonons, as the bare bands' conductivity masses, averaged over each edge's carriers at 300 K", "program": "The DFT code and BoltzTraP2 26.3.1"}, "notes": ["A carrier's mass is the harmonic mean over directions.", "The distance to the next band is the least at one k-point, among the states within 0.1 eV of the edge.", "Coordinates of k are in the reciprocal axes of the conventional cell.", "The remaining notes are on the crystal's structure and ground state.", "In a crystal of molecules, the gap in r²SCAN+rVV10 was typically 35 to 45% narrower than by G₀W₀ in our tests."], "structure": {"cell": {"a": 5.473, "b": 7.664, "c": 11.616, "alpha": 92, "beta": 92.27, "gamma": 90.78}, "sites": [["C", "2i", 0.0347, 0.2599, 0.4495], ["C", "2i", 0.0809, 0.7264, 0.787], ["C", "2i", 0.1283, 0.3595, 0.261], ["C", "2i", 0.1707, 0.8275, 0.5987], ["C", "2i", 0.1846, 0.3523, 0.3781], ["C", "2i", 0.2295, 0.8218, 0.7162], ["C", "2i", 0.2232, 0.8729, 0.1651], ["C", "2i", 0.2644, 0.8528, 0.2826], ["C", "2i", 0.33, 0.8245, 0.9583], ["C", "2i", 0.3721, 0.7946, 0.0843], ["C", "2i", 0.388, 0.3264, 0.7584], ["C", "2i", 0.4327, 0.3071, 0.8765], ["C", "2i", 0.4603, 0.753, 0.3202], ["H", "2i", -0.0116, 0.7024, 0.9532], ["H", "2i", 0.0772, 0.2563, 0.5412], ["H", "2i", 0.0727, 0.9527, 0.1352], ["H", "2i", 0.1472, 0.9177, 0.3432], ["H", "2i", 0.2436, 0.4342, 0.2061], ["H", "2i", 0.2268, 0.4975, 0.9291], ["H", "2i", 0.2873, 0.9036, 0.5454], ["H", "2i", 0.2332, 0.4027, 0.7294], ["H", "2i", 0.2801, 0.9613, 0.9462], ["H", "2i", 0.3469, 0.4206, 0.4136], ["H", "2i", 0.3905, 0.892, 0.7507], ["H", "2i", 0.4989, 0.8028, 0.9134], ["H", "2i", 0.4964, 0.7375, 0.4117], ["O", "2i", 0.2867, 0.3813, 0.9558], ["N", "2i", 0.1407, 0.7066, 0.9052]], "relaxed_in": "r²SCAN+rVV10", "starting_structure": "a measured one from the Crystallography Open Database"}, "values": {"electron_mass_mₑ": 3.2, "electron_masses_by_direction_mₑ": {"at 21° from a": 1.9, "at 14° from [110]": 2.8, "at 2° from the normal to the ab plane": 21}, "electron_density_of_states_mass_mₑ": 3.5, "effective_density_of_conduction_states_at_300_K_per_cm3": 1.6e+20, "conduction_bottom_at": "zone-boundary point k = (0.5, 0, −0.5)", "distance_to_the_next_conduction_band_eV": 0.02, "hole_mass_mₑ": 4.2, "hole_masses_by_direction_mₑ": {"at 7° from b": 2.5, "at 9° from the normal to the ab plane": 3.5, "at 7° from a": 26}, "hole_density_of_states_mass_mₑ": 6.2, "effective_density_of_valence_states_at_300_K_per_cm3": 3.9e+20, "valence_top_at": "zone-boundary point k = (0, 0, 0.5)", "distance_to_the_next_valence_band_eV": 0.03}, "ground_state": {"method": "r²SCAN+rVV10", "program": "dft", "energy_above_hull_meV_per_atom": 158, "magnetic_order": "none"}, "notes_on_the_results": {"notes": ["The remaining notes are on the crystal's structure and ground state.", "Its volume ends 7% smaller than in the measured structure from which it began. The calculation leaves out thermal and zero-point expansion."], "on_the_method": {"known_error": "We have no test on crystals of molecules or on bands as narrow as its electrons' and holes', whose masses depend strongly on the functional, and whose real carriers often hop as small polarons."}}, "run_times": {"this_property": ["r²SCAN+rVV10 single point with band energies, 6 runs (56 atoms, 20 k-points): from 8 s (bands at 1 k-point) to 38 s (bands at 320 k-points) on 16 vCPUs (AMD EPYC), summing to 2.2 min.", "BoltzTraP2, band interpolation and Boltzmann transport (56 atoms, 8 bands, 356 irreducible k-points): 7 s on 4 vCPUs (AMD EPYC).", "Together these used 36 vCPU-minutes."]}}